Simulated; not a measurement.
{"formula": "CaY2Cu4Ga2", "space_group": "C2/m", "property": "electric field gradients and quadrupole couplings", "method": {"name": "r²SCAN", "program": "dft", "known_error": "In our tests on 74 crystals, 83 quadrupole couplings of various elements lay typically 10% from the measured ones, and within 25% four times in five, though small ones can be far off."}, "notes": ["The gradients are for atoms at rest. Vzz is the tensor's principal value of largest size. A coupling is the size of eQVzz/h, for the isotope's tabulated quadrupole moment Q (Stone, IAEA, INDC(NDS)-0833, 2021). A site's number counts its element's sites in the structure's order."], "caution": "Some of these results are doubtful; see the notes after them.", "structure": {"cell": {"a": 10.12, "b": 4.201, "c": 8.237, "beta": 101.11}, "sites": [["Ca", "2a", 0, 0, 0], ["Y", "4i", 0.3779, 0, 0.621], ["Cu", "4i", 0.0861, 0, 0.6327], ["Cu", "4i", 0.262, 0, 0.9212], ["Ga", "4i", 0.3098, 0, 0.2323]], "relaxed_in": "r²SCAN", "starting_structure": "a calculated one from the Open Quantum Materials Database"}, "values": {"sites": {"Ca": {"Vzz_1e21_V_per_m2": -2.38, "asymmetry": 0.09, "isotope": "43Ca", "quadrupole_coupling_size_MHz": 2.34, "highest_NQR_line_MHz": 0.502}, "Y": {"Vzz_1e21_V_per_m2": 4.31, "asymmetry": 0.65}, "Cu1": {"Vzz_1e21_V_per_m2": 6.16, "asymmetry": 0.26, "Vzz_axis": "at 83° to its shortest bond (to Ga)", "isotope": "63Cu", "quadrupole_coupling_size_MHz": 32.8, "highest_NQR_line_MHz": 16.6}, "Cu2": {"Vzz_1e21_V_per_m2": 6.76, "asymmetry": 0.34, "Vzz_axis": "at 85° to its shortest bond (to Ga)", "isotope": "63Cu", "quadrupole_coupling_size_MHz": 36.0, "highest_NQR_line_MHz": 18.3}, "Ga": {"Vzz_1e21_V_per_m2": 4.62, "asymmetry": 0.04, "isotope": "69Ga", "quadrupole_coupling_size_MHz": 19.1, "highest_NQR_line_MHz": 9.55}}}, "ground_state": {"method": "r²SCAN", "program": "dft", "energy_above_hull_meV_per_atom": 51, "magnetic_order": "none"}, "notes_on_the_results": {"notes": ["By Löwdin's projections, Cu1's d orbitals hold 9.70 electrons, and dxy + dx²−y² − (dxz + dyz)/2 − dz² is −0.01, with z along the axis of Vzz; Cu2's d orbitals hold 9.73 electrons, and dxy + dx²−y² − (dxz + dyz)/2 − dz² is −0.03, with z along the axis of Vzz. These counts move charge from anions to cations, so they compare only between sites with like neighbours, and to about 0.03 electron. A positive imbalance makes Vzz more positive, but uneven p orbitals, which aren't counted, often outweigh it.", "At Ca, Y and Ga, a coarser mesh of k-points may change the gradient by up to a quarter, or by 0.04 × 10²¹ V/m² where it is small."]}, "run_times": {"this_property": ["r²SCAN single point with electric field gradients, 2 runs (9 atoms): 27 s (1,296 k-points) and 66 s (2,400 k-points) on 16 vCPUs (AMD EPYC).", "r²SCAN single point (9 atoms, 576 k-points): 19 s on 16 vCPUs (AMD EPYC).", "Together these used 30 vCPU-minutes."]}}